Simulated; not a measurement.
{"formula": "Sc2HfRu3Ge3", "space_group": "Amm2", "property": "Bader charges", "method": {"name": "r²SCAN, with Bader's analysis of the density", "program": "our DFT code", "known_error": "In our tests on over 100 crystals, our DFT code's and VASP's mean charges of an element differed by 0.01 e in the median, and by about 0.3 e at most, in perchlorates, where our DFT code's match a calculation with all the electrons."}, "notes": ["Sites are numbered by element in the order of the structure's list, and are given only where an element's atoms differ by 0.05 e or more.", "A Bader charge is not an oxidation state: in a salt it's usually smaller, and in an alloy it also counts how the atoms share the space.", "Our own script averages the atoms' charges, and gives any maximum of the density on a bond between two like atoms of a non-metal or metalloid to those atoms.", "Electrons between the atoms, as in an electride, count as an atom's unless the density has a maximum there.", "The values leave out spin–orbit coupling."], "caution": "The crystal's structure or ground state is in some doubt; see the notes after the results.", "structure": {"cell": {"a": 3.554, "b": 11.89, "c": 6.885}, "sites": [["Sc", "4d", 0, 0.2031, 0], ["Hf", "2a", 0, 0, 0.3917], ["Ru", "2b", 0.5, 0, 0.0481], ["Ru", "4e", 0.5, 0.1228, 0.668], ["Ge", "2a", 0, 0, 0.7992], ["Ge", "4e", 0.5, 0.1683, 0.2952]], "relaxed_in": "r²SCAN", "starting_structure": "a calculated one from the Open Quantum Materials Database"}, "values": {"mean_charges_e": {"Sc": 1.58, "Hf": 1.69, "Ru": -0.82, "Ge": -0.8}, "charges_of_unlike_sites_e": {"Ge1": -0.17, "Ge2": -1.12}, "mean_basin_volumes_Å3": {"Sc": 10.3, "Hf": 13.3, "Ru": 19.4, "Ge": 17.7}}, "ground_state": {"method": "r²SCAN", "program": "our DFT code", "energy_above_hull_meV_per_atom": 0, "magnetic_order": "ferrimagnetic", "kind_of_order_is_decided_in_this_method": false}, "notes_on_the_results": {"notes": ["The remaining notes are on the crystal's structure and ground state.", "The magnetic order is undecided, since the lowest states are too close to rank with confidence. DFT often gives a metal weak moments that the real one lacks, so this one's may not be real."]}, "run_times": {"this_property": ["Our DFT code, r²SCAN single point with Bader charges (9 atoms, 672 k-points, spin-polarised): 68 s on 16 vCPUs (AMD EPYC)."]}}